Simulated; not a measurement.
{"material": "amorphous Si₇₈C₂₂ at 2.225 g/cm³", "family": "covalent amorphous films", "design": {"base": "Si", "second": "C", "second_percent": 22, "third": null, "third_percent": 0, "fourth": null, "fourth_percent": 0, "packing": 92}, "nominal_atomic_percent": {"C": 22.0, "Si": 78.0}, "method": "One cell of this glass, which learned potentials quenched from the melt and DFT then relaxed. One cell's values scatter about the glass's. Springs hindered gas molecules from forming while it was hot, and where there is Si they also hinder any O from bonding to C or H. The density is an input. So fast a quench leaves far more dangling bonds than a real film has, and the composition may really crystallise or unmix. VASP then calculated the cells in r²SCAN+rVV10 at one k-point, without spin. A cell counts as relaxed if no force is over 0.15 eV/Å. A learned potential proposes how the ions follow a strain or a field, and directions in which it slides are pinned. That can leave one cell's modulus a fifth too high. The moduli are Voigt's averages, an upper bound. Neighbours are counted within 0.4 Å of the sum of their covalent radii but not across four-membered rings, and their means are over the atoms other than hydrogen. The mean bond length averages each kind of bond's median, and leaves out bonds to hydrogen. The formation energy is from the elements' crystals and molecules, whose runs had their own cutoff and k-meshes, with no correction. The electrons' responses are plain r²SCAN's. The spectrum is of independent electrons on a finer mesh, with the empty bands raised by HSE06's shift. The index is at 633 nm, from ε∞ in a finite field, with that spectrum's dispersion. A defect's absorption can pull a cell's index below √ε∞.", "check_against_measurements": {"summary": "Against measurements on deposited films, at their measured densities, this method's mean error, and its root-mean-square error in a change, were: Young's modulus 15% high and 31% (9 cases, and 4 with no value); index 31% high and 76% (10 cases, and 7 with no value); dielectric constant κ 4% low and 23% (13 cases, and 1 with no value). Over amorphous materials of all sorts, they were 1% high and 2% for 50 bond lengths, and 1% high and 13% for 53 coordination numbers. The index did no better than predicting no change. No formation energy or thermal conductivity was compared.", "properties": {"Young's modulus": {"bar": "missed, with an error in a change of 31%, against a bar of 22% and 143% for predicting no change", "least_change_taken_as_resolved": "37%"}, "dielectric constant κ": {"bar": "missed, with an error in a change of 23%, against a bar of 15% and 40% for predicting no change", "least_change_taken_as_resolved": "27%"}, "mean bond length": {"bar": "missed, with an error in a change of 2.7% among films, against a bar of 2% and 22% for predicting no change", "least_change_taken_as_resolved": "4%"}, "mean coordination number": {"bar": "missed, with an error in a change of 13% (15% among films), against a bar of 10% and 69% for predicting no change", "least_change_taken_as_resolved": "17%"}}, "failed": {"refractive index": "an error in a change of 76%, against a bar of 3.5% and 18% for predicting no change"}}, "atoms_in_the_cell": {"C": 22, "Si": 78}, "density_g_per_cm3": 2.225, "youngs_modulus_gpa": 118.163, "mean_coordination": 3.8, "mean_bond_length_angstrom": 2.212, "formation_energy_ev_per_atom": 0.374, "pressure_gpa": -5.437, "bulk_modulus_gpa": 61.906, "shear_modulus_gpa": 49.989, "failures": [], "structure_from_the_learned_potential": {"cubic_cell_side_angstrom": 12.236, "positions_angstrom": {"C": [[5.684, 5.161, 2.172], [7.788, 1.992, 1.771], [5.287, 3.507, 9.481], [9.44, 6.071, 11.567], [10.772, 1.935, 3.414], [0.577, 1.403, 7.381], [2.772, 4.93, 1.784], [6.803, 1.305, 10.912], [1.142, 2.627, 10.869], [7.281, 4.197, 11.955], [1.36, 0.788, 8.33], [4.743, 5.62, 11.536], [1.912, 2.929, 11.959], [12.081, 4.687, 0.089], [3.599, 0.989, 10.663], [4.86, 2.742, 0.299], [10.089, 3.635, 1.123], [7.123, 6.119, 9.366], [2.616, 0.883, 1.762], [10.807, 1.464, 4.709], [1.805, 1.849, 2.732], [11.466, 3.694, 1.08]], "Si": [[4.371, 0.442, 2.443], [8.834, 10.108, 4.013], [2.247, 7.739, 6.682], [9.708, 3.439, 9.623], [1.346, 9.355, 10.184], [4.497, 4.554, 0.923], [2.759, 7.716, 9.081], [2.359, 10.904, 4.455], [5.486, 7.28, 11.974], [8.435, 4.583, 4.011], [0.458, 10.057, 3.205], [2.258, 1.832, 9.613], [10.862, 7.38, 2.129], [9.649, 9.345, 11.89], [7.02, 5.39, 7.508], [11.984, 3.828, 10.57], [6.511, 7.939, 9.955], [8.459, 7.31, 0.317], [9.256, 2.79, 2.529], [12.201, 2.156, 2.158], [5.54, 11.959, 5.811], [1.517, 4.312, 5.357], [10.613, 7.137, 6.418], [6.786, 2.471, 0.317], [1.74, 10.043, 6.55], [3.53, 3.911, 6.619], [5.588, 9.488, 2.218], [2.589, 3.561, 3.181], [6.394, 11.676, 11.007], [4.736, 2.507, 3.721], [5.934, 11.457, 1.065], [2.866, 6.723, 2.605], [7.172, 0.546, 2.521], [6.139, 4.858, 10.512], [0.557, 6.607, 5.486], [11.895, 10.573, 5.564], [3.046, 5.673, 10.54], [4.599, 10.794, 3.977], [5.206, 5.37, 5.841], [0.714, 7.591, 3.32], [11.19, 6.405, 12.194], [10.435, 9.735, 2.085], [0.001, 0.69, 5.685], [8.322, 10.271, 7.832], [10.039, 3.391, 7.147], [11.514, 8.221, 10.644], [8.977, 0.256, 7.898], [3.461, 3.88, 8.974], [0.175, 3.296, 7.094], [6.088, 4.432, 3.793], [1.722, 4.705, 0.224], [3.95, 11.346, 10.341], [3.273, 1.75, 0.164], [9.284, 1.431, 5.878], [9.87, 9.411, 6.069], [0.41, 5.1, 8.758], [7.698, 0.007, 4.725], [6.56, 3.128, 8.152], [10.924, 6.833, 8.735], [7.28, 8.441, 3.477], [7.986, 1.757, 9.473], [9.113, 4.293, 11.92], [1.998, 0.995, 4.511], [7.002, 5.56, 1.07], [2.624, 10.15, 12.052], [5.597, 8.733, 5.102], [3.997, 1.681, 5.758], [4.721, 9.159, 8.976], [3.89, 7.137, 4.998], [7.939, 9.898, 10.216], [1.352, 11.736, 1.299], [3.876, 8.39, 1.103], [9.065, 5.321, 6.214], [1.966, 11.204, 8.596], [5.109, 2.115, 10.677], [9.015, 5.835, 9.732], [8.668, 6.594, 2.74], [5.984, 9.986, 7.119]]}}, "structure_relaxed_by_dft": {"cubic_cell_side_angstrom": 12.236, "positions_angstrom": {"C": [[5.708, 5.14, 2.163], [7.807, 1.987, 1.751], [5.295, 3.487, 9.453], [9.412, 6.107, 11.565], [10.74, 1.964, 3.452], [0.6, 1.411, 7.374], [2.78, 4.939, 1.781], [6.824, 1.283, 10.877], [1.131, 2.627, 10.863], [7.295, 4.188, 11.929], [1.392, 0.785, 8.316], [4.744, 5.601, 11.52], [1.917, 2.946, 11.951], [12.074, 4.71, 0.096], [3.597, 0.984, 10.65], [4.885, 2.724, 0.299], [10.086, 3.668, 1.148], [7.124, 6.08, 9.34], [2.602, 0.893, 1.742], [10.776, 1.459, 4.744], [1.79, 1.866, 2.715], [11.471, 3.732, 1.127]], "Si": [[4.377, 0.504, 2.43], [8.816, 10.126, 4.058], [2.234, 7.724, 6.655], [9.67, 3.431, 9.611], [1.359, 9.363, 10.164], [4.513, 4.537, 0.912], [2.772, 7.7, 9.055], [2.315, 10.923, 4.423], [5.525, 7.247, 11.959], [8.436, 4.571, 4.028], [0.365, 9.982, 3.277], [2.25, 1.84, 9.615], [10.829, 7.381, 2.138], [9.649, 9.361, 11.908], [6.992, 5.315, 7.502], [11.963, 3.833, 10.57], [6.528, 7.898, 9.933], [8.369, 7.347, 0.276], [9.24, 2.817, 2.562], [12.174, 2.229, 2.212], [5.52, 11.976, 5.812], [1.479, 4.311, 5.359], [10.586, 7.126, 6.41], [6.81, 2.454, 0.283], [1.722, 10.023, 6.534], [3.499, 3.96, 6.608], [5.571, 9.505, 2.255], [2.588, 3.573, 3.17], [6.38, 11.65, 10.996], [4.724, 2.542, 3.726], [5.921, 11.463, 1.082], [2.867, 6.736, 2.588], [7.199, 0.541, 2.519], [6.143, 4.828, 10.494], [0.529, 6.585, 5.494], [11.86, 10.547, 5.615], [3.049, 5.681, 10.513], [4.555, 10.856, 3.947], [5.198, 5.407, 5.834], [0.689, 7.56, 3.328], [11.181, 6.427, 12.191], [10.382, 9.74, 2.128], [12.224, 0.67, 5.693], [8.345, 10.348, 7.853], [10.018, 3.387, 7.158], [11.528, 8.224, 10.635], [9.334, 0.206, 8.055], [3.464, 3.886, 8.962], [0.169, 3.31, 7.134], [6.092, 4.452, 3.819], [1.719, 4.718, 0.221], [3.983, 11.331, 10.312], [3.279, 1.759, 0.141], [9.285, 1.37, 5.958], [9.831, 9.398, 6.105], [0.423, 5.153, 8.778], [7.693, 0.036, 4.737], [6.468, 3.018, 8.018], [10.894, 6.846, 8.728], [7.287, 8.45, 3.484], [7.971, 1.714, 9.368], [9.134, 4.312, 11.907], [1.977, 1.014, 4.515], [7.062, 5.488, 1.102], [2.712, 10.108, 12.022], [5.6, 8.789, 5.103], [3.984, 1.718, 5.757], [4.759, 9.114, 8.968], [3.888, 7.178, 4.979], [7.932, 9.861, 10.216], [1.425, 11.681, 1.278], [3.923, 8.379, 1.091], [9.045, 5.311, 6.217], [1.992, 11.197, 8.57], [5.119, 2.099, 10.66], [9.014, 5.837, 9.716], [8.638, 6.588, 2.723], [6.027, 10.011, 7.135]]}}, "run_times": ["melt and quenches on learned NEPs in LAMMPS, and an anneal on PET-MAD-S 1.6, 6 runs (100 atoms): 4,617 to 9,111 s each on 4 vCPUs (AMD EPYC).", "r²SCAN+rVV10 relaxation in VASP, 6 runs (100 atoms): 355 to 2,407 s each on 16 vCPUs (AMD EPYC, Intel Xeon).", "r²SCAN response to a field in VASP, 2 runs (100 atoms): 1,469 to 3,451 s each on 16 vCPUs (AMD EPYC).", "r²SCAN+rVV10 force constants in VASP, 2 runs (100 atoms): 577 to 925 s each on 16 vCPUs (AMD EPYC, Intel Xeon).", "r²SCAN+rVV10 elastic constants in VASP, 6 runs (100 atoms): 899 to 2,067 s each on 16 vCPUs (AMD EPYC, Intel Xeon).", "HSE06 levels in VASP, 4 runs (100 atoms): 111 to 392 s each on 16 vCPUs (AMD EPYC, Intel Xeon).", "r²SCAN optical spectrum in VASP, 4 runs (100 atoms): 552 to 869 s each on 16 vCPUs (AMD EPYC, Intel Xeon).", "r²SCAN response to a field in VASP, with no result, 2 runs: 86 to 92 s each on 16 vCPUs (AMD EPYC)."]}